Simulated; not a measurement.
{"property": "core-level binding energies and their shifts (XPS)", "surface": "α-cristobalite SiO₂(101) with 4.9 single silanols per nm²", "species": "What this step leaves on the surface.", "step": "Oxidant's insertion, on α-cristobalite SiO₂(101) with 4.9 single silanols per nm²: first Si(OEt)₄ binds at O–H and loses OEt as EtOH; and in this step O₃ enters a C–H bond of the grafted group's OEt", "equation": "O–Si(OEt)₃* + O₃ → O–Si(OEt)₂(OCHMe–OOOH)*", "notation": "A star marks what is bound to the surface. The atoms before a grafted atom count the surface's hydrogens that its ligands have taken, and it may be bonded to more. OEt is ethoxo.", "molecules": ["Si(OEt)₄, tetraethoxysilane (TEOS)", "O₃, ozone"], "structure_from": "r²SCAN+rVV10 in our DFT code relaxed it, after a search with a learned potential. In that functional the step's energy is -2.74 eV, where a negative one is downhill. That doesn't show that the step occurs, and the product may have lower forms.", "slab": "The slab was cut from the bulk crystal, with two sheets of tetrahedra. Its lowest layers are held at the bulk's places, and their cut bonds are capped with H. Its top was annealed with the learned potential PET-MAD-S 1.6, and r²SCAN+rVV10 then chose among several forms. Here its cell has 70 O, 33 Si, 30 H and 6 C in all, on 1.63 nm², which makes 0.61 of the added species per nm².", "definition": "A binding energy is the energy that takes one electron out of that atom's core shell, with the other electrons relaxed and the nuclei held, as in the main line of an X-ray photoelectron spectrum (XPS). It counts from the clean face's vacuum level, with the substrate's own lines held where they are on the clean face, as spectra are aligned in practice. A measured spectrum counts from the sample's Fermi level, and so lies several eV lower, so it's the distances between the lines here, the substrate's included, that compare with one. A shift is this line less the other, so that a positive one is a higher binding energy. Its initial-state part is the change in the depth of the shell's Kohn–Sham level without a hole, and its final-state part is the rest, which is negative where the hole is better screened. Satellites, multiplets and vibrations are left out.", "method": "Plane-wave PAW DFT in VASP 6.6.1, in r²SCAN, HSE06 and PBEsol, all on that one structure, with a cutoff of 450 eV, real-space projectors, Gaussian smearing of 0.05 eV, the Γ point, and the Coulomb kernel cut off across the vacuum. The PAW files are O, Si_GW, H and C. Each energy is the difference of two self-consistent total energies, with and without the hole (ΔSCF). The hole is spherical and has no spin, and the rest of the core is frozen. The runs have no spin. The electron leaves the slab. Our own classical correction turns the thin slab, with a hole in every cell, into a thick solid with one hole. It treats the hole as a charge in a layered dielectric (after Komsa and Pasquarello, Phys. Rev. Lett. 110, 095505, 2013), whose permittivity is the slab's own answer to a field in r²SCAN. With a hole the bands' fillings are held, with few or no empty bands, so VASP's warnings of too few bands and of their order are expected. The energy is minimised until a step gains under 3 meV, or for at most 16 steps (twice, if those still gain over 30), in PBEsol from the ground state's orbitals, and then in each other functional from the last one's. That aims at the state which grows out of the ground state, though where the hole pulls an empty level down, electrons can drift into it. Charges are Bader's, from critic2, and count the hole's own. They're only a rough guide to a shift, since a hole makes its atom's basin swell, and the border between two atoms of one element moves easily. So a species' gain of Bader electrons overstates what the hole draws from the slab, most of all where its atom is bonded to the surface. A bond here is a distance within about 0.4 Å of the sum of two covalent radii. For H that is 0.3 Å, so a line's fragment may be named without an H that bridges to the surface.", "scale": "The calculation gives only differences, so each functional is made to match one measured line of each element, which no shift depends on: Si 2p3/2 at 107.1 eV in SiH4 gas (our estimate from the 107.3 eV that Ozaki et al., 2016 give for Si 2p, which we take for the doublet's centre); O 1s at 539.9 eV in H2O gas (as given by Ozaki et al., 2016); C 1s at 290.84 eV in CH4 gas (as given by Wang and Chong, 2025).", "known_errors": "Our lab check was on OH, water and small molecules on oxides, half of them on TiO₂. r²SCAN missed 14 measured shifts between two lines of one element in one sample by 0.30 eV on average, or 11% of their mean size (HSE06 by 0.31 eV and PBEsol by 0.29 eV), and by 1.1 at most, and had the right sign in 14 of the 14 of 0.2 eV or more. It missed 4 distances between lines of unlike elements by 0.34 eV on average, or 0.16% (HSE06 by 0.26 eV and PBEsol by 0.53 eV), and by 0.5 at most. That met our own marks. It had no case like this one, with such a species on this sort of substrate, so these values' errors may be larger. On the molecules by which we chose the PAW files, r²SCAN's shifts differed on average from those of all-electron PySCF, whose whole core relaxes, by 0.18 eV for Si (7%; 6 molecules; 0.11 eV in the final-state part alone), 0.03 eV for O (2%; 8 molecules; 0.05 eV in the final-state part alone) and 0.05 eV for C (1%; 10 molecules; 0.03 eV in the final-state part alone). In tests on a few insulators and semiconductors, a line moved by 0.03 eV on average and 0.16 at most with the holes twice as far apart, at the same coverage (21 holes, in PBEsol); by 0.03 eV on average and 0.10 at most with a thicker slab (9 holes, in PBEsol); by 0.01 eV on average and 0.08 at most with a finer k-mesh (15 holes, in PBEsol); by 0.03 eV on average and 0.13 at most with a cutoff of 600 eV and exact projectors (9 holes, in r²SCAN). Between our thin slabs of one compound, the distance of the substrate's own lines from each other varies by up to about 0.4 eV (0.7 in SrTiO₃). No shift of a surface species from a free molecule was checked against measurements, and such a one also has the error of the face's vacuum level. The lines are for this coverage, and include the field of the species in the other cells. In three PBEsol tests outside metals, a quarter of the coverage moved a line by 0.14 to 0.37 eV, or 14 to 27% of the species' change to the vacuum level. A line also depends on its structure: bonds 0.02 Å shorter moved one molecule's Hf 4f by 0.22 eV.", "substrate": {"about": "Its own lines are of a hole on one atom near the clean slab's middle, which is only 4 Å under its outermost atoms, moved by their initial-state shifts to the mean of that element's atoms there.", "binding_energy_eV": {"Si 2p3/2": {"r²SCAN": 108.64, "HSE06": 108.69, "PBEsol": 108.4}, "O 1s": {"r²SCAN": 537.97, "HSE06": 537.95, "PBEsol": 537.94}}, "electronic_permittivity_in_the_slab's_middle_in_r²SCAN": 2.2, "change_of_the_vacuum_level_from_the_clean_face's_in_r²SCAN_eV": -0.46}, "lines": [{"line": "Si 2p3/2", "atom": "Si1", "which_is": "Si in C6H15O6Si, bonded to 3 O, and to O of the surface", "atoms_like_it_with_itself": 1, "bond_lengths_ang": {"O": [1.62, 1.62, 1.63], "surface O": [1.61]}, "height_over_the_clean_face's_outermost_heavy_atom_ang": 1.2, "binding_energy_eV": {"r²SCAN": 108.42, "HSE06": 108.48, "PBEsol": 108.21}, "shifts": [{"from": "the substrate's own line", "eV": {"r²SCAN": -0.22, "HSE06": -0.21, "PBEsol": -0.19}, "initial-state_part_in_r²SCAN_eV": -0.17, "final-state_part_in_r²SCAN_eV": -0.05}, {"from": "free Si(OEt)4's Si bonded to 4 O", "eV": {"r²SCAN": 0.92, "HSE06": 0.93, "PBEsol": 0.86}, "initial-state_part_in_r²SCAN_eV": 1.52, "final-state_part_in_r²SCAN_eV": -0.6}], "in_r²SCAN": {"bader_charge_without_and_with_the_hole_e": [3.21, 3.45], "species'_gain_of_bader_electrons_with_the_hole": 0.22, "correction_for_the_hole's_images_already_included_eV": 2.19}}, {"line": "O 1s", "atom": "O2", "which_is": "O in C6H15O6Si, bonded to C and Si", "atoms_like_it_with_itself": 3, "bond_lengths_ang": {"C": [1.45], "Si": [1.62]}, "hydrogen_bonds": ["accepted from O, 1.85 Å from the H"], "height_over_the_clean_face's_outermost_heavy_atom_ang": 1.4, "binding_energy_eV": {"r²SCAN": 538.16, "HSE06": 538.15, "PBEsol": 538.24}, "shifts": [{"from": "the substrate's own line", "eV": {"r²SCAN": 0.18, "HSE06": 0.2, "PBEsol": 0.3}, "initial-state_part_in_r²SCAN_eV": 0.24, "final-state_part_in_r²SCAN_eV": -0.06}, {"from": "free Si(OEt)4's O bonded to C and Si", "eV": {"r²SCAN": 0.6, "HSE06": 0.61, "PBEsol": 0.57}, "initial-state_part_in_r²SCAN_eV": 1.28, "final-state_part_in_r²SCAN_eV": -0.68}], "in_r²SCAN": {"bader_charge_without_and_with_the_hole_e": [-1.39, -0.79], "species'_gain_of_bader_electrons_with_the_hole": 0.11, "range_of_the_like_atoms'_initial-state_shifts_from_this_one_eV": [-0.03, 0.12], "correction_for_the_hole's_images_already_included_eV": 2.21}}, {"line": "C 1s", "atom": "C3", "which_is": "C in C6H15O6Si, bonded to 2 H, O and C", "atoms_like_it_with_itself": 2, "bond_lengths_ang": {"H": [1.09, 1.09], "O": [1.45], "C": [1.51]}, "height_over_the_clean_face's_outermost_heavy_atom_ang": 1.7, "binding_energy_eV": {"r²SCAN": 292.16, "HSE06": 292.22, "PBEsol": 292.11}, "shifts": [{"from": "free Si(OEt)4's C bonded to 2 H, O and C", "eV": {"r²SCAN": 0.16, "HSE06": 0.18, "PBEsol": 0.12}, "initial-state_part_in_r²SCAN_eV": 0.78, "final-state_part_in_r²SCAN_eV": -0.62}], "in_r²SCAN": {"bader_charge_without_and_with_the_hole_e": [0.48, -0.6], "species'_gain_of_bader_electrons_with_the_hole": 0.07, "range_of_the_like_atoms'_initial-state_shifts_from_this_one_eV": [0.0, 0.11], "correction_for_the_hole's_images_already_included_eV": 2.24}}, {"line": "O 1s", "atom": "O4", "which_is": "O in C6H15O6Si, bonded to C and O", "atoms_like_it_with_itself": 1, "bond_lengths_ang": {"C": [1.4], "O": [1.53]}, "hydrogen_bonds": ["accepted from O, 2.12 Å from the H"], "height_over_the_clean_face's_outermost_heavy_atom_ang": 1.7, "binding_energy_eV": {"r²SCAN": 539.05, "HSE06": 539.21, "PBEsol": 539.05}, "shifts": [{"from": "the substrate's own line", "eV": {"r²SCAN": 1.08, "HSE06": 1.26, "PBEsol": 1.11}, "initial-state_part_in_r²SCAN_eV": 1.78, "final-state_part_in_r²SCAN_eV": -0.7}, {"from": "free O3's O bonded to O", "eV": {"r²SCAN": -2.7, "HSE06": -2.55, "PBEsol": -2.72}, "initial-state_part_in_r²SCAN_eV": -0.8, "final-state_part_in_r²SCAN_eV": -1.9}], "in_r²SCAN": {"bader_charge_without_and_with_the_hole_e": [-0.68, -0.41], "species'_gain_of_bader_electrons_with_the_hole": 0.08, "correction_for_the_hole's_images_already_included_eV": 2.24}}, {"line": "O 1s", "atom": "O5", "which_is": "O in C6H15O6Si, bonded to H and O", "atoms_like_it_with_itself": 1, "bond_lengths_ang": {"H": [1.0], "O": [1.38]}, "hydrogen_bonds": ["donated to O, 1.67 Å from the H"], "height_over_the_clean_face's_outermost_heavy_atom_ang": 2.0, "doubt": "Its energy was slow to settle, probably as electrons drifted into a level that the hole pulls down. So every functional's value may include some or all of that transfer, and a measured line may be split, or lie higher. ", "binding_energy_eV": {"r²SCAN": 539.77, "HSE06": 539.82, "PBEsol": 539.78}, "shifts": [{"from": "the substrate's own line", "eV": {"r²SCAN": 1.8, "HSE06": 1.87, "PBEsol": 1.84}, "initial-state_part_in_r²SCAN_eV": 1.72, "final-state_part_in_r²SCAN_eV": 0.08}, {"from": "free O3's O bonded to O", "eV": {"r²SCAN": -1.98, "HSE06": -1.94, "PBEsol": -2.0}, "initial-state_part_in_r²SCAN_eV": -0.87, "final-state_part_in_r²SCAN_eV": -1.11}], "in_r²SCAN": {"bader_charge_without_and_with_the_hole_e": [-0.61, -0.34], "species'_gain_of_bader_electrons_with_the_hole": 0.09, "correction_for_the_hole's_images_already_included_eV": 2.24}}, {"line": "O 1s", "atom": "O6", "which_is": "O in C6H15O6Si, bonded to 2 O", "atoms_like_it_with_itself": 1, "bond_lengths_ang": {"O": [1.38, 1.53]}, "height_over_the_clean_face's_outermost_heavy_atom_ang": 2.6, "doubt": "Its energy was slow to settle, probably as electrons drifted into a level that the hole pulls down. So every functional's value may include some or all of that transfer, and a measured line may be split, or lie higher. ", "binding_energy_eV": {"r²SCAN": 540.59, "HSE06": 540.76, "PBEsol": 540.62}, "shifts": [{"from": "the substrate's own line", "eV": {"r²SCAN": 2.62, "HSE06": 2.81, "PBEsol": 2.68}, "initial-state_part_in_r²SCAN_eV": 3.11, "final-state_part_in_r²SCAN_eV": -0.49}, {"from": "free O3's O bonded to 2 O", "eV": {"r²SCAN": -6.71, "HSE06": -6.76, "PBEsol": -6.63}, "initial-state_part_in_r²SCAN_eV": -4.49, "final-state_part_in_r²SCAN_eV": -2.22}], "in_r²SCAN": {"bader_charge_without_and_with_the_hole_e": [-0.07, 0.0], "species'_gain_of_bader_electrons_with_the_hole": 0.09, "correction_for_the_hole's_images_already_included_eV": 2.25}}, {"line": "C 1s", "atom": "C7", "which_is": "C in C6H15O6Si, bonded to H, 2 O and C", "atoms_like_it_with_itself": 1, "bond_lengths_ang": {"H": [1.09], "O": [1.4, 1.42], "C": [1.51]}, "height_over_the_clean_face's_outermost_heavy_atom_ang": 2.4, "binding_energy_eV": {"r²SCAN": 293.98, "HSE06": 294.12, "PBEsol": 293.9}, "shifts": [{"from": "free Si(OEt)4's C bonded to 2 H, O and C", "eV": {"r²SCAN": 1.99, "HSE06": 2.08, "PBEsol": 1.91}, "initial-state_part_in_r²SCAN_eV": 2.69, "final-state_part_in_r²SCAN_eV": -0.7}], "in_r²SCAN": {"bader_charge_without_and_with_the_hole_e": [1.0, -0.05], "species'_gain_of_bader_electrons_with_the_hole": 0.07, "correction_for_the_hole's_images_already_included_eV": 2.27}}, {"line": "C 1s", "atom": "C8", "which_is": "C in C6H15O6Si, bonded to 3 H and C", "atoms_like_it_with_itself": 2, "bond_lengths_ang": {"H": [1.09, 1.09, 1.09], "C": [1.51]}, "height_over_the_clean_face's_outermost_heavy_atom_ang": 1.8, "binding_energy_eV": {"r²SCAN": 290.46, "HSE06": 290.48, "PBEsol": 290.43}, "shifts": [{"from": "free Si(OEt)4's C bonded to 3 H and C", "eV": {"r²SCAN": 0.03, "HSE06": 0.04, "PBEsol": -0.01}, "initial-state_part_in_r²SCAN_eV": 0.59, "final-state_part_in_r²SCAN_eV": -0.56}], "in_r²SCAN": {"bader_charge_without_and_with_the_hole_e": [0.0, -1.09], "species'_gain_of_bader_electrons_with_the_hole": 0.05, "correction_for_the_hole's_images_already_included_eV": 2.24}}, {"line": "C 1s", "atom": "C9", "which_is": "C in C6H15O6Si, bonded to 3 H and C", "atoms_like_it_with_itself": 1, "bond_lengths_ang": {"H": [1.09, 1.09, 1.09], "C": [1.51]}, "height_over_the_clean_face's_outermost_heavy_atom_ang": 1.8, "binding_energy_eV": {"r²SCAN": 290.72, "HSE06": 290.75, "PBEsol": 290.68}, "shifts": [{"from": "free Si(OEt)4's C bonded to 3 H and C", "eV": {"r²SCAN": 0.29, "HSE06": 0.3, "PBEsol": 0.23}, "initial-state_part_in_r²SCAN_eV": 1.0, "final-state_part_in_r²SCAN_eV": -0.71}], "in_r²SCAN": {"bader_charge_without_and_with_the_hole_e": [-0.01, -1.1], "species'_gain_of_bader_electrons_with_the_hole": 0.05, "correction_for_the_hole's_images_already_included_eV": 2.24}}, {"line": "O 1s", "atom": "O10", "which_is": "surface O bonded to Si, and to Si of the species", "atoms_like_it_with_itself": 1, "bond_lengths_ang": {"Si": [1.62], "species Si": [1.61]}, "height_over_the_clean_face's_outermost_heavy_atom_ang": -0.3, "binding_energy_eV": {"r²SCAN": 538.09, "HSE06": 538.07, "PBEsol": 538.06}, "shifts": [{"from": "the substrate's own line", "eV": {"r²SCAN": 0.12, "HSE06": 0.11, "PBEsol": 0.12}, "initial-state_part_in_r²SCAN_eV": 0.17, "final-state_part_in_r²SCAN_eV": -0.05}], "in_r²SCAN": {"bader_charge_without_and_with_the_hole_e": [-1.63, -0.91], "correction_for_the_hole's_images_already_included_eV": 2.09}}], "agreement_of_the_functionals": {"shifts_whose_sign_they_agree_on": 14, "shifts_whose_sign_they_disagree_on": 0, "other_shifts_within_0.1_eV_of_zero_in_one_or_more": 1, "their_mean_span": "0.09 eV, or 7% of the shifts' mean size"}, "clean_face's_top_atoms'_binding_energies_in_r²SCAN_eV": ["O bonded to H and Si, 0.3 Å deep: 538.52", "Si bonded to 4 O, 1.4 Å deep: 108.74", "O bonded to 2 Si, 1.3 Å deep: 538.13", "Si bonded to 4 O, 1.8 Å deep: 108.64", "O bonded to 2 Si, 1.9 Å deep: 538.04", "Si bonded to 4 O, 2.3 Å deep: 108.73", "O bonded to 2 Si, 2.9 Å deep: 537.98", "Si bonded to 4 O, 2.9 Å deep: 108.63"], "structure": {"about": "In Å, with z along the outward normal. The atoms with lines are numbered, and the rest of the species and the slab's nearest atoms follow.", "cell_ang": [[12.857, 0.0, 0.0], [-2.052, 12.692, 0.0], [0.0, 0.0, 22.0]], "atoms": ["Si1 0.00 0.00 0.00", "O2 1.22 -1.04 0.25", "C3 1.04 -2.44 0.56", "O4 -2.59 1.40 0.51", "O5 -2.45 3.67 0.88", "O6 -1.97 2.49 1.39", "C7 -2.43 0.21 1.22", "C8 2.27 3.17 0.67", "C9 -3.36 -0.80 0.59", "O10 -0.65 -0.16 -1.47", "O -1.09 -0.25 1.18", "H -3.26 -1.75 1.11", "H -3.11 -0.94 -0.46", "H -4.40 -0.47 0.66", "H -2.66 0.39 2.28", "H -1.80 3.82 0.13", "C 1.50 1.95 1.12", "O 0.66 1.49 0.03", "H 2.91 2.93 -0.18", "H 1.60 3.99 0.40", "H 2.92 3.51 1.48", "H 2.18 1.14 1.39", "H 0.85 2.18 1.97", "C 2.07 -2.85 1.58", "H 1.93 -2.30 2.52", "H 1.98 -3.92 1.79", "H 3.07 -2.66 1.21", "H 1.17 -3.01 -0.36", "H 0.03 -2.60 0.94", "Si -0.61 -0.80 -2.95", "H -0.11 2.74 -0.69", "O -0.64 3.51 -1.03", "H 2.66 -0.37 -0.69", "H -3.77 2.63 -0.75", "O 3.40 -3.31 -1.47", "O -4.57 -1.38 -2.49", "O 0.02 0.28 -3.98", "O -2.10 -1.23 -3.38", "O 0.27 -2.16 -2.97", "H 4.30 -3.12 -1.18", "O 3.36 0.23 -1.02", "O -4.14 3.10 -1.51", "Si -0.37 4.09 -2.52", "O 4.61 1.90 -2.49", "Si -3.57 -0.57 -3.47", "O 2.01 1.67 -2.87", "Si 3.37 0.87 -2.49", "O 1.67 -4.31 -3.20", "O 0.89 5.08 -2.49", "H -4.20 5.57 -0.98", "O -3.42 0.97 -2.98", "O -1.71 4.91 -2.92", "Si 0.19 -3.71 -3.42"]}, "run_times": ["the ground state of a slab in VASP, in PBEsol and then r²SCAN and then HSE06, with its answer to a field (139 atoms): 967 s on 16 vCPUs (Intel Xeon).", "a core hole of a slab in VASP, in PBEsol and then r²SCAN and then HSE06, 10 runs (139 atoms): 593 to 1,304 s each on 16 vCPUs (AMD EPYC, Intel Xeon)."]}